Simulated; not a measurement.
{"property": "capture of carriers at a defect's level", "host": "anatase TiO₂", "formula": "TiO2", "space_group": "I4_1/amd", "defect": "Sc on a site of Ti", "symbol": "Sc_Ti", "level": "(0/-1)", "series": ["Capture at the levels of Sc_Ti in anatase TiO₂", "Capture at the (0/-1) level of Sc_Ti in anatase TiO₂, alone and with a neighbouring defect", "Capture at the (0/-1) level of defects on a site of Ti in anatase TiO₂", "Capture at the (0/-1) level of Sc on a cation's site, in several hosts"], "method": "Every value is calculated by DFT, and not measured, in our plane-wave PAW DFT code. Each is under its method's name: the screened hybrid HSE06; DD-r²SCAN, which is r²SCAN with a share of 1/ε∞ = 0.166 of unscreened exact exchange; the middle-range hybrid HISS; or plain r²SCAN, whose gap is too narrow. The cell has 162 sites, on r²SCAN's lattice, with one mean-value k-point and smooth cutoffs centred on 510 eV (HSE06 and HISS) and 540 eV (DD-r²SCAN and r²SCAN). Each charge's start came from a search of many sites, shapes and spins in r²SCAN and HSE06. HSE06 relaxed those starts. To find two states that a downhill path joins, one charge's structure is then given the other charge and relaxed. Each method relaxed both states at those spins, and followed each along the line through the minima, with closed shells kept unpolarised. Lower electronic states were searched for at both minima's structures, and not at the other points. The points take a looser SCF tolerance than the default, which moved a test's energy by under 0.2 meV. Where the carrier leaves its orbital on the defect, the difference of the two curves is extended as a straight line. Levels have Kumagai and Oba's correction (Phys. Rev. B 89, 195205), and count from that method's own band edges. The ions beyond the cell are added, as a second vibration that a point charge displaces, to the relaxation energies, Huang–Rhys factors, light, barriers and cross-sections. Cross-sections follow Alkauskas, Yan and Van de Walle (Phys. Rev. B 90, 075202), on each method's anharmonic curves. All take HSE06's electron–phonon coupling with the bands within 26 meV of the edge, uncorrected for the cell's charge, and a point charge's Sommerfeld factor at HSE06's harmonic mean mass. That analysis is by our own code. There is no spin–orbit coupling, dispersion term, vibrational entropy or narrowing of the gap by vibrations.", "lab_check": {"result": "This kind missed most of the marks that were set before it was compared with measurements. Only its levels passed. The figures are HSE06's, mostly for Si, Ge and GaN, and no gate oxide or silicon nitride was checked.", "levels": "Passed in HSE06 and DD-r²SCAN, and missed in the other two. 55 of 57 were found, and missed by 0.13 eV on average (10% of the gap), and by up to 0.67. DD-r²SCAN's missed by 0.13, HISS's by 0.18 and r²SCAN's by 0.28. Differences within a host missed by 0.14 eV, which is 90% of their mean size, though those over 0.2 eV had the right sign in 93% of pairs. The only three in oxides (Ga₂O₃ and ZnO) were all about 0.4 eV too shallow (34 to 71% of their depth). HSE06's gaps of GaN and AlN are 8% too narrow, and the other hybrids' 5 to 16% too wide. Oxides' gaps may be further off.", "relaxation_energies": "Missed. 20 were too large by 0.17 eV on average (53% of the measured mean), as an offset and not a factor, and the other hybrids' were larger still. In GaN about 0.07 eV of that comes from how the measured ones are defined. Changes within a host were good to 28%, and those over 0.1 eV had the right sign in 96% of pairs. Ten phonon energies were 37% too low, largely as they leave out the ions beyond the cell.", "light": "Missed. All 16 energies were too low, by 0.45 eV on average (17%; DD-r²SCAN's missed by 12% and HISS's by 11%) and by up to 1.3 in ZnO, though changes over 0.2 eV within a host all had the right sign. Ten widths in GaN were within 11% on average, but their order was unreliable.", "cross_sections": "Missed badly. 30 of 44 got a value. The 16 that release under three times their relaxation energy were off by a median factor of 10, and by up to 10⁵. The other 14 were off by a median factor of about 6,000, and by up to 10¹⁰ or more, nearly all too low, as were all 7 at attractive centres.", "barriers": "Missed. The cross-sections' own had a value for only 11, which missed by 0.02 eV on average, or as much as their size. Of the 16 classical barriers on the curves, 8 were under 0.1 eV, and the rest were 0.12 to 2.3 eV. So a high barrier or a small cross-section here doesn't show that the real capture is slow."}, "known_error": "A random sample, of 69 levels of 25 defects, was repeated in HSE06 in a cell about twice as large, at one k-point. In gaps over 2 eV the levels moved by 0.3% of the gap on average, the relaxation energies by 1.5% of their mean and the barriers by 5% of theirs. In narrower gaps those were 1.3%, 7% and 27%, the last mostly in a few cases. Cross-sections typically moved under twofold, but at worst by over 10⁵ (in Ge). By the later, fuller set of those repeats, about one in nine distances between the minima, and one in seven Huang–Rhys factors, moved by 10% or more. Searching 26 crossings in all coordinates changed their barriers by about 20% of their mean, and lowered 5 by over 0.1 eV. In a small cell, VASP's HSE06 repeated 172 sums of the two relaxation energies to 0.3% of their mean in the wider gaps, and to 0.5% in the narrower. In one more it ended in another electronic state, and was 55% higher. A barrier that rests on an extended curve is rough. Searching 47 defects again, with three times the random moves, found a state that was over 0.1 eV lower at 5 of their 154 stable charges (3%), all in oxides.", "definitions": "Q is the mass-weighted distance along the straight line from the higher charge's minimum (x = 0) to the lower's (x = 1). A charge's relaxation energy is its energy at the other's structure above its own minimum. Its phonon energy is from the cell's curvature along Q about that minimum, and its Huang–Rhys factor counts the phonons in its relaxation. A barrier on the curves is the least classical energy at which the two states meet, with the carrier at its band's edge. Tunnelling or a crossing off the line can make a real activation energy far lower, and a repulsive centre's field adds to it. Marcus's is (released − λ)²/4λ, for the mean relaxation energy λ, where the two are within twofold. A capture is inverted if it releases more than the final charge's relaxation energy. Light's energies are vertical ones, between the level and that band's edge. They're given where they lie in the gap and both charges keep the carrier on the defect, and don't show that it glows. A width is at half height, for a Gaussian. It takes one vibration along the line for all those in the cell, and so is narrower than they would give wherever soft and stiff ones both take part. A cross-section is for direct capture by many phonons alone, into one final structure, and is the coefficient over √(3kT/m), with the density-of-states mass. It leaves out capture through excited or hydrogen-like states, other vibrations, Auger capture and light, so a real one can be far larger. The carrier is taken to be in its band, though many oxides trap holes by themselves. A host's atom between the sites, with an empty site beside it, has sometimes just swung aside by about 1 Å, with its bonds whole. A small v is a vacancy.", "notes_with_values_in_HSE06_unless_they_name_another_method": ["In this host HSE06 traps a hole with no defect, about 0.51 eV from its band's edge. So a defect binds one only by as much as its level is deeper than that.", "Some of these results are doubtful; see the notes after them."], "band_gap_eV": {"HSE06": 3.68, "DD-r²SCAN": 3.97, "HISS": 4.47, "r²SCAN": 2.52}, "level_above_valence_band_eV": {"HSE06": 0.79, "DD-r²SCAN": 0.99, "HISS": 1.37, "r²SCAN": 0.09}, "distance_between_the_minima_u½Å": {"HSE06": 2.55, "DD-r²SCAN": 2.54, "HISS": 2.68, "r²SCAN": 2.14}, "longest_move_of_an_atom_Å": {"HSE06": 0.21, "DD-r²SCAN": 0.21, "HISS": 0.23, "r²SCAN": 0.17}, "part_of_each_relaxation_energy_from_ions_beyond_the_cell_eV": 0.24, "states": [{"charge": 0, "net_spin_μB": 1, "structure_in_HSE06": "One Sc lies on a 6-fold site of Ti, with 6 O at 2.02 to 2.24 Å.", "relaxation_is_a_rough_one_from_an_extended_curve_in": "HSE06, DD-r²SCAN and r²SCAN", "relaxation_energy_eV": {"HSE06": 1.17, "DD-r²SCAN": 1.22, "HISS": 1.54, "r²SCAN": 0.72}, "phonon_energy_meV": {"HSE06": 38, "DD-r²SCAN": 39, "HISS": 41, "r²SCAN": 34}, "Huang_Rhys_factor": {"HSE06": 27.0, "DD-r²SCAN": 28.0, "HISS": 34.0, "r²SCAN": 17.0}}, {"charge": -1, "net_spin_μB": 0, "structure_in_HSE06": "One Sc lies on a 6-fold site of Ti, with 6 O at 2.04 to 2.11 Å.", "relaxation_energy_eV": {"HSE06": 1.49, "DD-r²SCAN": 1.51, "HISS": 1.68, "r²SCAN": 1.16}, "phonon_energy_meV": {"HSE06": 43, "DD-r²SCAN": 43, "HISS": 44, "r²SCAN": 43}, "Huang_Rhys_factor": {"HSE06": 31.0, "DD-r²SCAN": 32.0, "HISS": 35.0, "r²SCAN": 24.0}}], "electron_capture": {"reaction": "Sc_Ti(0) + e⁻ → Sc_Ti(-1)", "centre": "neutral", "energy_released_eV": {"HSE06": 2.89, "DD-r²SCAN": 2.98, "HISS": 3.09, "r²SCAN": 2.43}, "Marcus's_barrier_eV": {"HSE06": 0.45, "DD-r²SCAN": 0.48, "HISS": 0.34, "r²SCAN": 0.59}, "emitted_light_eV": {"HSE06": 1.39, "DD-r²SCAN": 1.48, "HISS": 1.41, "r²SCAN": 1.27}, "its_width_at_0_K_eV": {"HSE06": 0.63, "DD-r²SCAN": 0.63, "HISS": 0.65, "r²SCAN": 0.6}, "doubts_on_the_cross_section": "The coupling along the line is very weak, as it is where symmetry forbids it, so other vibrations, or a band just past the edge, may carry the capture.", "direct_multiphonon_cross_section_at_300_K_cm²": {"HSE06": 3.1e-23, "DD-r²SCAN": 1.3e-23, "HISS": 3.6e-23, "r²SCAN": 8e-23}, "its_range_among_the_hybrids_in_decades": 0.4, "in_HSE06": {"coupling_eV_per_u½Å": 0.0003, "coupling_taken_at": "Sc_Ti(0)", "Sommerfeld_factor_at_300_K": 1.0, "coefficient_at_300_K_cm³_per_s": 3.9e-16, "cross_section_cm²": {"150 K": 8.2e-24, "450 K": 1.2e-22}, "its_activation_energy_near_300_K_eV": 0.08}}, "hole_capture": {"reaction": "Sc_Ti(-1) + h⁺ → Sc_Ti(0)", "centre": "attractive", "energy_released_eV": {"HSE06": 0.79, "DD-r²SCAN": 0.99, "HISS": 1.37, "r²SCAN": 0.09}, "barrier_rests_on_an_extended_curve_in": "HSE06, DD-r²SCAN, HISS and r²SCAN", "barrier_on_the_curves_eV": {"HSE06": 0.04, "DD-r²SCAN": 0.02, "HISS": 0.01}, "Marcus's_barrier_eV": {"HSE06": 0.06, "DD-r²SCAN": 0.03, "HISS": 0.01, "r²SCAN": 0.19}, "absorbed_light_that_frees_the_carrier_eV": {"HSE06": 2.28, "DD-r²SCAN": 2.49, "HISS": 3.06, "r²SCAN": 1.25}, "doubts_on_the_cross_section": "A value over 2.9e-14 cm² passes what s-wave scattering allows at 300 K, so it only shows that the capture is very fast.", "direct_multiphonon_cross_section_at_300_K_cm²": {"HSE06": 1.7e-14, "DD-r²SCAN": 4.1e-14, "HISS": 4.4e-14, "r²SCAN": 1.8e-16}, "its_range_among_the_hybrids_in_decades": 0.4, "in_HSE06": {"coupling_eV_per_u½Å": 0.03, "coupling_taken_at": "Sc_Ti(0)", "Sommerfeld_factor_at_300_K": 4.2, "coefficient_at_300_K_cm³_per_s": 1.6e-07, "cross_section_cm²": {"150 K": 2.8e-14, "450 K": 1.3e-14}, "its_activation_energy_near_300_K_eV": -0.02}}, "agreement_between_methods": {"the_level_lies": {"in the gap's lower half": "HSE06, DD-r²SCAN, HISS and r²SCAN"}, "the_lower_barrier_on_the_curves_is": {"the hole's": "HSE06, DD-r²SCAN, HISS and r²SCAN"}, "the_electron's_capture_is": {"inverted": "HSE06, DD-r²SCAN, HISS and r²SCAN"}, "the_hole's_capture_is": {"not inverted": "HSE06, DD-r²SCAN, HISS and r²SCAN"}, "range_of_λ_among_the_hybrids_as_percent_of_its_mean": 19}, "atoms_in_HSE06": {"orbital_that_takes_the_carrier": "By Löwdin's projections at x = 0.5 and one k-point, which can make like atoms differ, it has 65% on O6 (mostly p), 5% on O7 (mostly p) and 5% on O8 (mostly p), and 3% on the half of the atoms that is furthest from the defect.", "bonds_and_near_distances_that_change_most_Å_from_0_to_-1": ["Ti2–O6 2.094 → 1.898", "O6–Ti1 2.095 → 1.906", "Ti2–O11 1.827 → 1.987", "Ti1–O12 1.829 → 1.984", "O6–Sc1 2.244 → 2.107", "Ti3–O13 1.885 → 1.960"], "columns": "atom | place at x = 0, in Å from the defect's middle | move to x = 1, in Å | moments at x = 0 and 1, in μB | Bader charges likewise", "nearest_atoms": ["Sc1 | 0.00 0.00 0.00 | 0.00 0.00 -0.01 | 0.01 0.00 | 2.17 2.16", "O1 | 1.97 0.00 0.46 | 0.00 0.00 0.01 | 0.00 0.00 | -1.24 -1.24", "O2 | -1.97 0.00 0.46 | 0.00 0.00 0.02 | 0.00 0.00 | -1.24 -1.24", "O3 | 0.00 -1.98 -0.54 | 0.00 0.01 0.04 | 0.01 0.00 | -1.24 -1.24", "O4 | 0.00 1.98 -0.54 | 0.00 -0.01 0.03 | 0.01 0.00 | -1.24 -1.24", "O5 | 0.00 0.00 2.07 | 0.00 0.00 0.02 | 0.00 0.00 | -1.24 -1.24", "O6 | 0.00 0.00 -2.24 | 0.00 0.00 0.12 | 0.82 0.00 | -0.79 -1.24", "Ti1 | 0.00 2.08 -2.46 | 0.01 -0.20 0.03 | 0.00 0.00 | 2.43 2.44", "Ti2 | 0.00 -2.08 -2.46 | 0.00 0.21 0.03 | 0.00 0.00 | 2.43 2.44", "O7 | -1.87 1.85 -2.82 | -0.02 0.06 -0.02 | 0.04 0.00 | -1.22 -1.23", "O8 | 1.87 1.85 -2.82 | 0.02 0.06 -0.02 | 0.04 0.00 | -1.22 -1.23", "O9 | -1.87 -1.85 -2.83 | -0.02 -0.06 -0.01 | 0.04 0.00 | -1.22 -1.23", "O10 | 1.87 -1.86 -2.83 | 0.02 -0.05 -0.01 | 0.04 0.00 | -1.22 -1.23", "O11 | 0.00 -3.87 -2.06 | 0.00 0.04 0.02 | 0.00 0.00 | -1.21 -1.22", "O12 | 0.00 3.87 -2.06 | 0.00 -0.04 0.02 | 0.00 0.00 | -1.21 -1.22", "Ti3 | 0.00 -5.76 -2.44 | 0.00 0.10 0.01 | 0.00 0.00 | 2.45 2.44", "O13 | 0.01 -7.59 -2.00 | 0.00 0.02 0.00 | 0.00 0.00 | -1.22 -1.23"]}, "curves_in_HSE06": {"columns": "x | Q in u½Å | the cell's energy in eV above its own minimum, of Sc_Ti(0) | of Sc_Ti(-1). Brackets mark a point that the curve leaves out, as one charge's electrons are changing their state there or before it, and a dash one that wasn't obtained.", "points": ["-1.39 | -3.55 | 2.623 | 6.597", "-1.05 | -2.67 | 1.418 | 4.888", "-0.71 | -1.79 | 0.615 | 3.436", "-0.36 | -0.92 | 0.154 | 2.236", "0.00 | 0.00 | 0.000 | 1.250", "0.25 | 0.64 | 0.069 | 0.724", "0.50 | 1.27 | 0.264 | 0.333", "0.75 | 1.91 | 0.547 | 0.086", "1.00 | 2.55 | (0.779) | 0.000", "1.32 | 3.36 | (0.923) | 0.157", "1.62 | 4.13 | (1.366) | 0.620", "1.92 | 4.88 | (2.147) | 1.421", "2.21 | 5.63 | – | 2.623"]}, "host_crystal": {"primitive_cell_Å": ["-3.7775 0.0000 0.0000", "0.0000 -3.7775 0.0000", "1.8888 1.8888 4.7904"], "supercell_matrix": [[2, -1, 2], [1, -2, -2], [4, 1, 1]], "nearest_image_Å": 12.8, "means_over_directions_in_r²SCAN": {"optical_permittivity": 6.02, "static_permittivity": 47.8, "mean_longitudinal_optical_phonon_meV": 100}, "masses_of_one_band_and_valley_in_HSE06": {"electron": {"density_of_states": 0.86, "harmonic_mean": 0.61}, "hole": {"density_of_states": 1.5, "harmonic_mean": 1.4}}}, "notes_on_the_results": {"notes_with_values_in_HSE06_unless_they_name_another_method": ["The search for starts, in HSE06 or r²SCAN, met a state well under its own lowest Sc_Ti(0), at this charge or another, in which the host had rearranged further or another defect had formed. That state wasn't taken as a start.", "In HISS the curves leave out one or more points at or between the minima, from where the energy or slope breaks from their trend, so barriers beyond that are less sure.", "With no defect, this host traps two holes in HSE06 as an O–O bond, and this level is little deeper than that, if at all. "]}, "run_times": ["HSE06 relaxation and search for lower electronic states in our DFT code, 3 runs (162 atoms): 26 to 31 s each on one H100.", "HSE06 in our DFT code: both charges' relaxations, the points of both curves, and the searches for lower electronic states (162 atoms): 254 s on one H100.", "HSE06 relaxation of the perfect supercell, and band edges in the primitive cell, in our DFT code (162 atoms): 15 s on one H100.", "HSE06 electron–phonon couplings with the band edges in our DFT code (162 atoms): 127 s on one H100.", "DD-r²SCAN in our DFT code: both charges' relaxations, the points of both curves, and the searches for lower electronic states (162 atoms): 435 s on one H100.", "DD-r²SCAN relaxation of the perfect supercell, and band edges in the primitive cell, in our DFT code (162 atoms): 18 s on one H100.", "HISS in our DFT code: both charges' relaxations, the points of both curves, and the searches for lower electronic states (162 atoms): 264 s on one H100.", "HISS relaxation of the perfect supercell, and band edges in the primitive cell, in our DFT code (162 atoms): 43 s on one H100.", "r²SCAN in our DFT code: both charges' relaxations, the points of both curves, and the searches for lower electronic states (162 atoms): 1,205 s on 32 vCPUs (AMD EPYC 9755).", "r²SCAN relaxation of the perfect supercell, and band edges in the primitive cell, in our DFT code (162 atoms): 27 s on 32 vCPUs (AMD EPYC 9755)."]}